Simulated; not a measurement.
{"series": "The ions of M(C4H6)(CO), in the gas", "what_changes": "the central atom, M", "about": "These values are gathered from the members' own records, and the series may have further members that aren't given here. A pair of members is compared in the methods that have both. The methods disagree on it if two put it in opposite orders, each by more than any stated margin, and it's otherwise too close to tell if one is within that margin. Signs are counted likewise. A percentage is null where the mean size is within the margin. Agreement between methods doesn't show that they're right.", "quantities": [{"quantity": "the vertical ionisation energy, in eV", "methods_and_checks": ["Single points in PySCF, in a triple-zeta basis with diffuse functions (quadruple zeta for CCSD(T)), on ωB97X-D3(BJ) structures, with a shared spin–orbit shift and, unless the value is vertical, zero-point energy. A member may never have been made. The check that follows covers only the members that are marked as within it. On 24 measured vertical ionisation energies of transition metals' compounds (d⁰ and d¹⁰ halides and oxides, metallocenes and two carbonyls), ωB97M-V is off by a mean of 0.22 eV (2.3%), which passes the limit of 5% that was set beforehand, as do its trends."], "members": [{"member": "Mo(C4H6)(CO)", "ωB97M-V": 6.83, "PBE0-D3(BJ)": 6.83, "r²SCAN-D4": 6.82, "B2GP-PLYP-D3(BJ)": 6.99, "CCSD(T)": 6.97}, {"member": "Fe(C4H6)(CO)", "note": "In the reference determinant of B2GP-PLYP-D3(BJ), Fe(C4H6)(CO)⁺ at the neutral's structure is a mixture of spins (⟨S²⟩ is 4.19, against 3.75 for a pure quartet), which makes B2GP-PLYP-D3(BJ) less sure. In ωB97M-V, Fe(C4H6)(CO) is a mixture of spins (⟨S²⟩ is 2.20, against 2.00 for a pure triplet), and no energy is corrected for that.", "ωB97M-V": 7.0, "PBE0-D3(BJ)": 7.09, "r²SCAN-D4": 7.33, "B2GP-PLYP-D3(BJ)": 7.39, "CCSD(T)": 7.19}, {"member": "Ru(C4H6)(CO)", "ωB97M-V": 7.58, "PBE0-D3(BJ)": 7.58, "r²SCAN-D4": 7.59, "B2GP-PLYP-D3(BJ)": 7.73, "CCSD(T)": 7.68}], "agreement": {"margin": 0.05, "all methods": {"on_each_member's_sign": {"agree": 3, "disagree": 0}, "on_each_pair's_order": {"agree": 3, "disagree": 0}}, "PBE0-D3(BJ) against ωB97M-V": {"on_each_member's_sign": {"agree": 3, "disagree": 0}, "on_each_pair's_order": {"agree": 3, "disagree": 0}, "mean_difference": 0.03, "mean_absolute_difference_as_percent_of_the_mean_size": 0.4, "mean_absolute_difference_in_changes_between_members_as_percent_of_their_mean_size": 12.0}, "r²SCAN-D4 against ωB97M-V": {"on_each_member's_sign": {"agree": 3, "disagree": 0}, "on_each_pair's_order": {"agree": 3, "disagree": 0}, "mean_difference": 0.11, "mean_absolute_difference_as_percent_of_the_mean_size": 1.6, "mean_absolute_difference_in_changes_between_members_as_percent_of_their_mean_size": 45.3}, "B2GP-PLYP-D3(BJ) against ωB97M-V": {"on_each_member's_sign": {"agree": 3, "disagree": 0}, "on_each_pair's_order": {"agree": 3, "disagree": 0}, "mean_difference": 0.233, "mean_absolute_difference_as_percent_of_the_mean_size": 3.3, "mean_absolute_difference_in_changes_between_members_as_percent_of_their_mean_size": 32.0}, "CCSD(T) against ωB97M-V": {"on_each_member's_sign": {"agree": 3, "disagree": 0}, "on_each_pair's_order": {"agree": 3, "disagree": 0}, "mean_difference": 0.143, "mean_absolute_difference_as_percent_of_the_mean_size": 2.0, "mean_absolute_difference_in_changes_between_members_as_percent_of_their_mean_size": 12.0}}}, {"quantity": "the adiabatic ionisation energy, in eV", "methods_and_checks": ["Single points in PySCF, in a triple-zeta basis with diffuse functions (quadruple zeta for CCSD(T)), on ωB97X-D3(BJ) structures, with a shared spin–orbit shift and, unless the value is vertical, zero-point energy. A member may never have been made. Each ion has the lowest form that any start reached. Other isomers weren't searched for, and may lie lower. The check that follows covers only the members that are marked as within it. On 23 measured adiabatic ionisation energies of transition metals' compounds (small oxides, carbonyls, Cp compounds and three monofluorides), ωB97M-V is off by a mean of 0.22 eV (2.9%), which passes the limit of 5% that was set beforehand, as do its trends."], "members": [{"member": "Mo(C4H6)(CO)", "note": "The quartet of Mo(C4H6)(CO)⁺ lies too close to its doublet to be sure of its spin.", "ωB97M-V": 6.55, "PBE0-D3(BJ)": 6.6, "r²SCAN-D4": 6.65, "B2GP-PLYP-D3(BJ)": 6.75, "CCSD(T)": 6.73}, {"member": "Fe(C4H6)(CO)", "note": "ωB97M-V is 0.37 eV from CCSD(T) for this value, so the main value is unsure. In ωB97M-V, Fe(C4H6)(CO) is a mixture of spins (⟨S²⟩ is 2.20, against 2.00 for a pure triplet), and no energy is corrected for that.", "ωB97M-V": 6.39, "PBE0-D3(BJ)": 6.56, "r²SCAN-D4": 6.93, "B2GP-PLYP-D3(BJ)": 6.57, "CCSD(T)": 6.76}, {"member": "Ru(C4H6)(CO)", "ωB97M-V": 6.91, "PBE0-D3(BJ)": 7.02, "r²SCAN-D4": 7.11, "B2GP-PLYP-D3(BJ)": 7.22, "CCSD(T)": 7.14}], "agreement": {"margin": 0.05, "all methods": {"on_each_member's_sign": {"agree": 3, "disagree": 0}, "on_each_pair's_order": {"agree": 2, "disagree": 1}}, "PBE0-D3(BJ) against ωB97M-V": {"on_each_member's_sign": {"agree": 3, "disagree": 0}, "on_each_pair's_order": {"agree": 2, "disagree": 0, "too_close_to_tell": 1}, "mean_difference": 0.11, "mean_absolute_difference_as_percent_of_the_mean_size": 1.7, "mean_absolute_difference_in_changes_between_members_as_percent_of_their_mean_size": 23.1}, "r²SCAN-D4 against ωB97M-V": {"on_each_member's_sign": {"agree": 3, "disagree": 0}, "on_each_pair's_order": {"agree": 2, "disagree": 1}, "mean_difference": 0.28, "mean_absolute_difference_as_percent_of_the_mean_size": 4.2, "mean_absolute_difference_in_changes_between_members_as_percent_of_their_mean_size": 84.6}, "B2GP-PLYP-D3(BJ) against ωB97M-V": {"on_each_member's_sign": {"agree": 3, "disagree": 0}, "on_each_pair's_order": {"agree": 3, "disagree": 0}, "mean_difference": 0.23, "mean_absolute_difference_as_percent_of_the_mean_size": 3.5, "mean_absolute_difference_in_changes_between_members_as_percent_of_their_mean_size": 25.0}, "CCSD(T) against ωB97M-V": {"on_each_member's_sign": {"agree": 3, "disagree": 0}, "on_each_pair's_order": {"agree": 2, "disagree": 0, "too_close_to_tell": 1}, "mean_difference": 0.26, "mean_absolute_difference_as_percent_of_the_mean_size": 3.9, "mean_absolute_difference_in_changes_between_members_as_percent_of_their_mean_size": 36.5}}}, {"quantity": "the adiabatic electron affinity, in eV", "methods_and_checks": ["Single points in PySCF, in a triple-zeta basis with diffuse functions (quadruple zeta for CCSD(T)), on ωB97X-D3(BJ) structures, with a shared spin–orbit shift and, unless the value is vertical, zero-point energy. A member may never have been made. Each ion has the lowest form that any start reached. Other isomers weren't searched for, and may lie lower. The check that follows covers only the members that are marked as within it. On 36 measured adiabatic electron affinities of transition metals' compounds (mostly oxides and carbonyls, with only two halides), ωB97M-V is off by a mean of 0.20 eV (9.8%), which passes the limit of 12% that was set beforehand, as do its trends."], "members": [{"member": "Mo(C4H6)(CO)", "note": "The quartet of Mo(C4H6)(CO)⁻ lies too close to its doublet to be sure of its spin.", "ωB97M-V": 0.7, "PBE0-D3(BJ)": 0.83, "r²SCAN-D4": 0.93, "B2GP-PLYP-D3(BJ)": 0.88, "CCSD(T)": 0.93}, {"member": "Fe(C4H6)(CO)", "note": "The double hybrid lies 0.64 eV outside the other functionals' range for this value. Either side may be wrong, as where one determinant describes a species badly. In ωB97M-V, Fe(C4H6)(CO) is a mixture of spins (⟨S²⟩ is 2.20, against 2.00 for a pure triplet), and no energy is corrected for that. Its own record has more doubts.", "ωB97M-V": 0.77, "PBE0-D3(BJ)": 0.89, "r²SCAN-D4": 0.97, "B2GP-PLYP-D3(BJ)": 0.13, "CCSD(T)": 0.86}, {"member": "Ru(C4H6)(CO)", "ωB97M-V": 0.84, "PBE0-D3(BJ)": 0.93, "r²SCAN-D4": 1.01, "B2GP-PLYP-D3(BJ)": 0.97, "CCSD(T)": 0.95}], "agreement": {"margin": 0.05, "all methods": {"on_each_member's_sign": {"agree": 3, "disagree": 0}, "on_each_pair's_order": {"agree": 0, "disagree": 1, "too_close_to_tell": 2}}, "PBE0-D3(BJ) against ωB97M-V": {"on_each_member's_sign": {"agree": 3, "disagree": 0}, "on_each_pair's_order": {"agree": 2, "disagree": 0, "too_close_to_tell": 1}, "mean_difference": 0.113, "mean_absolute_difference_as_percent_of_the_mean_size": 14.7, "mean_absolute_difference_in_changes_between_members_as_percent_of_their_mean_size": 28.6}, "r²SCAN-D4 against ωB97M-V": {"on_each_member's_sign": {"agree": 3, "disagree": 0}, "on_each_pair's_order": {"agree": 1, "disagree": 0, "too_close_to_tell": 2}, "mean_difference": 0.2, "mean_absolute_difference_as_percent_of_the_mean_size": 26.0, "mean_absolute_difference_in_changes_between_members_as_percent_of_their_mean_size": 42.9}, "B2GP-PLYP-D3(BJ) against ωB97M-V": {"on_each_member's_sign": {"agree": 3, "disagree": 0}, "on_each_pair's_order": {"agree": 2, "disagree": 1}, "mean_difference": -0.11, "mean_absolute_difference_as_percent_of_the_mean_size": 41.1, "mean_absolute_difference_in_changes_between_members_as_percent_of_their_mean_size": 585.7}, "CCSD(T) against ωB97M-V": {"on_each_member's_sign": {"agree": 3, "disagree": 0}, "on_each_pair's_order": {"agree": 1, "disagree": 1, "too_close_to_tell": 1}, "mean_difference": 0.143, "mean_absolute_difference_as_percent_of_the_mean_size": 18.6, "mean_absolute_difference_in_changes_between_members_as_percent_of_their_mean_size": 100.0}}}, {"quantity": "the peak of the total cross section for ionisation by electrons, in Å²", "methods_and_checks": ["The binary-encounter-Bethe (BEB) model, on PySCF's Hartree–Fock orbitals with its threshold moved to DFT's ionisation energy, or on G₀W₀'s levels from ωB97X-D3(BJ). Both have core potentials beyond Ne. On 1 measured peak cross section of a transition metal's compound, BEB on Hartree–Fock's levels is off by 0.30 Å² (2.0%), but that is too few to judge."], "members": [{"member": "Mo(C4H6)(CO)", "BEB on Hartree–Fock's levels": 19.6, "BEB on G₀W₀'s levels": 21.6}, {"member": "Fe(C4H6)(CO)", "note": "In ωB97M-V, Fe(C4H6)(CO) is a mixture of spins (⟨S²⟩ is 2.20, against 2.00 for a pure triplet), and no energy is corrected for that.", "BEB on Hartree–Fock's levels": 14.8, "BEB on G₀W₀'s levels": 18.1}, {"member": "Ru(C4H6)(CO)", "BEB on Hartree–Fock's levels": 18.5, "BEB on G₀W₀'s levels": 21.2}], "agreement": {"BEB on G₀W₀'s levels against BEB on Hartree–Fock's levels": {"on_each_member's_sign": {"agree": 3, "disagree": 0}, "on_each_pair's_order": {"agree": 3, "disagree": 0}, "mean_difference": 2.67, "mean_absolute_difference_as_percent_of_the_mean_size": 15.1, "mean_absolute_difference_in_changes_between_members_as_percent_of_their_mean_size": 27.1}}}, {"quantity": "the mean static electronic polarisability, in Å³", "methods_and_checks": ["ωB97M-V without its VV10 term, in PySCF, with all electrons in x2c-TZVPPall and diffuse functions. The polarisability is the electronic part alone, from the dipole in small static fields. The check that follows covers only the members that are marked as within it. On 16 measured polarisabilities (of hydrides, halides, three metallocenes and OsO4), ωB97M-V is off by a mean of 0.31 Å³ (3.6%), which passes the limit of 6% that was set beforehand, as do its trends."], "members": [{"member": "Mo(C4H6)(CO)", "ωB97M-V": 15.5}, {"member": "Fe(C4H6)(CO)", "note": "In ωB97M-V, Fe(C4H6)(CO) is a mixture of spins (⟨S²⟩ is 2.20, against 2.00 for a pure triplet), and no energy is corrected for that.", "ωB97M-V": 14.2}, {"member": "Ru(C4H6)(CO)", "ωB97M-V": 14.5}]}]}